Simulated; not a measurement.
{"material": "amorphous SiO₂/largely crystalline HfO₂ with an oxide layer of 50% La and 50% Lu, at 3.6×10¹⁴ cations/cm²", "family": "thinner and thicker dipole layers between amorphous silica and largely crystalline hafnia", "design": {"dopant": "Lu", "codopant": "La", "share": 50, "cations": 4}, "added_cations_1e14_per_cm2": {"La": 1.81, "Lu": 1.81}, "method": "Learned potentials made this structure. NEP89 quenched the two films, and PET-MAD relaxed them, and then, with every mass set to 25 u, melted the middle of the stack at 5000 K, held it at 3200 K for 4.5 ps, cooled it to 1400 K in 9 ps and then to 100 K, and relaxed it. r²SCAN at 500 eV (PAW, Γ point, dipole correction) then relaxed it for up to 12 steps, towards 0.12 eV/Å. Atoms tagged 0 stayed where the potentials put them, and those tagged 2 moved as one body. The undoped stacks' and crystalline oxides' values were calculated beforehand in the DFT code, with the same PAW files. A threshold shift is the vacuum step of a blank, which is the same stack with a layer of HfO₂, less this stack's. The blank's layer has as many cations as this one. What HSE06 adds to the blank is taken from a blank with eight. No cell was tested for whether bonds still join the silica to the hafnia.", "check_against_measurements": "At this dose the method failed its check. With La, Al and Y, mean shifts from the blank were 0.165 V off, where predicting no shift gives 0.166, though the three came out in the measured order. From the stack with no layer, which wasn't the check's zero, they were 0.05 V off. The measured values were interpolated or scaled from other doses, and the other elements and quantities are unchecked at this one. Measured with La alone, in other stacks: −55 mV for each 10¹⁴/cm² (Suarez-Segovia et al., IEEE Electron Device Letters), and −0.35 V from a cap of unknown dose (Sato et al., VLSI Symposium 2008). No measured shift was compared for Lu.", "limits": "There is no silicon channel, gate metal or fixed charge, and the layer was put at the interface by hand. The potentials have no explicit long-range electrostatics. PET-MAD's energies favour large dipoles more than r²SCAN's do, so it probably exaggerates differences between layers. The slab's free faces can set its gap. The melt's height is fixed by an assumed volume for each oxide, which the added thickness mostly repeats.", "note": "This is one small glass. Its step scatters from glass to glass by 0.6 to 1.2 V, depending on the layer, so only the mean of many is a prediction. A state's shares are as the DFT code divides it among the atoms, and another division would give other shares.", "zero_of_the_shifts": "The blank only adds HfO₂ to HfO₂, which should shift nothing, yet its vacuum step lies 0.21 ± 0.05 V from that of the stack with no layer, for an unknown cause. So the zero of these shifts is unsure by about that much, and those from the blank were mostly more negative than the measured ones.", "threshold_shift_of_all_cells_V": {"mean": -0.319, "standard_error": 0.07, "cells": 128, "mean_from_the_stack_with_no_layer": -0.106}, "r2SCAN": {"vacuum_step_hafnia_less_silica_eV": -0.03, "slab_gap_eV": 4.009, "highest_filled_state_shares": {"O": 0.95, "Si": 0.0, "Hf": 0.05, "Lu": 0.0, "La": 0.0}, "lowest_empty_state_shares": {"O": 0.59, "Si": 0.25, "Hf": 0.04, "Lu": 0.02, "La": 0.1}, "threshold_shift_V": -1.325, "largest_force_left_eV_per_angstrom": 0.046, "dopants": {"La": {"effective_coordination_number": 5.41, "oxygen_bond_angstrom": 2.486, "share_of_its_oxygens_on_Si": 0.73, "share_of_its_oxygens_on_Hf": 0.55}, "Lu": {"effective_coordination_number": 5.66, "oxygen_bond_angstrom": 2.225, "share_of_its_oxygens_on_Si": 0.31, "share_of_its_oxygens_on_Hf": 0.85}}, "Si_O_Si_bridges": 41, "oxygens_on_one_Si": 14, "O_O_bonds": 0}, "structure_from_the_learned_potentials": {"cell_angstrom": [10.5, 10.5, 28.0], "elements": "O O O O O O Si Si O Si Si O Si Si O O O Si O O O O O Si O Si O O O O O O Si O O Si Si Si O Si O O O O Si O O O Si O O Si Si Si O Si O O O Si O Si O O O Si O O O Si O O O Hf O Hf O O Hf O O O O O Hf Hf O O O O O O Hf O Hf O O O O Hf O O O O O O Hf Hf Hf Hf O O Hf O O O Hf Hf O O O Hf O O O Hf Hf Hf O Hf O O O Hf Hf O O Hf O O O O O Hf O O Lu O O Lu La O O La", "tags": "0100101101011100000011111000011001011101100101010000111000100011111111112112211222121222121121121111222111121211222221222121222221211211121121111111111111", "positions_angstrom": [[6.141, 8.973, 7.382], [8.167, 5.336, 12.29], [9.391, 1.949, 9.142], [10.166, 5.298, 6.336], [1.139, 8.034, 10.077], [6.963, 2.756, 8.494], [8.32, 3.196, 9.245], [0.52, 9.45, 16.441], [1.742, 6.793, 5.564], [6.03, 7.995, 11.562], [8.683, 5.002, 6.942], [9.008, 0.45, 11.233], [8.574, 3.797, 12.07], [4.175, 8.42, 16.677], [5.403, 3.307, 6.537], [3.148, 7.397, 7.741], [1.824, 9.548, 8.065], [3.17, 6.574, 6.336], [3.683, 3.306, 8.514], [4.172, 9.455, 9.131], [7.492, 7.917, 12.268], [9.446, 0.546, 13.911], [9.379, 6.946, 14.001], [3.768, 2.864, 10.078], [3.644, 6.114, 10.859], [0.199, 6.823, 6.086], [8.494, 9.266, 6.658], [4.538, 7.1, 5.608], [6.724, 8.22, 5.087], [2.27, 2.98, 10.757], [3.627, 5.742, 13.73], [7.877, 6.436, 6.721], [0.592, 8.653, 8.652], [4.852, 3.976, 10.653], [10.077, 9.801, 9.135], [9.038, 0.421, 9.61], [1.64, 8.702, 11.489], [4.259, 10.19, 10.545], [7.638, 0.006, 8.896], [8.025, 6.644, 13.191], [1.476, 5.463, 17.098], [3.407, 5.007, 6.588], [8.854, 4.558, 8.515], [2.11, 7.468, 12.477], [5.357, 8.448, 6.025], [8.197, 2.868, 13.334], [4.016, 9.436, 6.367], [1.681, 4.034, 13.055], [8.147, 7.855, 5.876], [7.968, 3.675, 6.256], [6.979, 1.038, 6.549], [7.304, 10.127, 7.37], [1.076, 3.131, 11.883], [5.0, 5.546, 10.065], [5.654, 9.534, 11.123], [4.506, 4.257, 7.503], [0.11, 7.644, 7.488], [5.345, 5.358, 8.417], [6.901, 6.543, 14.368], [3.329, 9.028, 7.815], [9.567, 7.525, 5.108], [6.842, 2.643, 6.884], [7.775, 3.36, 10.742], [4.879, 9.877, 17.07], [2.919, 9.725, 11.366], [10.085, 0.352, 12.45], [6.051, 6.738, 10.476], [1.128, 10.376, 15.222], [8.897, 5.29, 17.239], [3.56, 6.683, 12.41], [0.436, 9.487, 12.214], [0.684, 1.616, 12.437], [10.492, 3.601, 22.912], [5.401, 5.437, 15.248], [10.421, 0.293, 19.28], [10.49, 10.292, 21.386], [5.241, 9.173, 21.099], [7.431, 7.618, 18.115], [7.174, 3.796, 17.694], [5.24, 6.451, 20.9], [5.241, 3.922, 21.09], [6.989, 3.602, 22.909], [3.304, 8.874, 15.406], [8.74, 9.177, 21.093], [5.176, 0.79, 18.582], [6.991, 5.04, 21.38], [10.493, 6.408, 22.851], [10.488, 1.158, 22.863], [3.461, 7.682, 17.983], [1.74, 9.172, 21.094], [0.09, 5.145, 19.279], [1.791, 3.068, 18.417], [1.74, 7.699, 22.483], [3.45, 5.231, 19.185], [3.322, 0.424, 15.621], [8.742, 3.927, 21.097], [5.582, 3.891, 13.819], [0.089, 3.788, 15.449], [8.87, 2.918, 18.455], [1.714, 6.615, 18.714], [5.248, 1.201, 20.902], [8.741, 6.454, 20.897], [3.488, 8.848, 22.913], [7.051, 0.165, 19.053], [5.386, 5.048, 17.316], [0.289, 7.915, 15.989], [6.738, 2.462, 14.702], [1.741, 2.453, 22.488], [8.924, 6.498, 18.867], [5.24, 7.701, 22.486], [7.388, 1.789, 16.599], [9.435, 9.898, 16.837], [10.493, 5.038, 21.38], [3.491, 6.405, 22.855], [1.745, 6.449, 20.897], [10.489, 8.849, 22.91], [3.491, 10.286, 21.385], [8.806, 0.893, 18.216], [6.99, 6.408, 22.854], [6.991, 8.85, 22.912], [8.742, 1.206, 20.902], [1.722, 1.014, 18.697], [1.743, 3.92, 21.093], [3.458, 1.587, 17.282], [3.492, 3.599, 22.91], [3.492, 5.038, 21.38], [8.74, 7.704, 22.482], [5.242, 2.454, 22.484], [3.493, 1.157, 22.855], [0.054, 3.872, 17.527], [1.737, 1.199, 20.905], [7.098, 5.184, 19.274], [0.034, 7.664, 18.711], [6.991, 10.292, 21.387], [0.284, 1.769, 14.98], [0.103, 1.73, 17.012], [5.418, 2.781, 18.373], [8.741, 2.454, 22.489], [1.682, 9.855, 17.512], [6.995, 4.161, 15.732], [6.995, 1.159, 22.862], [3.468, 0.113, 19.357], [4.894, 1.422, 14.67], [3.65, 3.76, 17.723], [10.132, 3.772, 11.528], [3.636, 4.23, 15.776], [5.457, 6.633, 18.674], [4.285, 1.331, 10.412], [4.829, 7.668, 12.6], [3.562, 3.334, 13.873], [8.233, 7.972, 15.984], [2.259, 1.917, 14.723], [5.328, 7.35, 16.274], [0.992, 5.964, 14.765]]}, "structure_after_r2SCAN": {"cell_angstrom": [10.5, 10.5, 28.0], "elements": "O O O O O O Si Si O Si Si O Si Si O O O Si O O O O O Si O Si O O O O O O Si O O Si Si Si O Si O O O O Si O O O Si O O Si Si Si O Si O O O Si O Si O O O Si O O O Si O O O Hf O Hf O O Hf O O O O O Hf Hf O O O O O O Hf O Hf O O O O Hf O O O O O O Hf Hf Hf Hf O O Hf O O O Hf Hf O O O Hf O O O Hf Hf Hf O Hf O O O Hf Hf O O Hf O O O O O Hf O O Lu O O Lu La O O La", "tags": "0100101101011100000011111000011001011101100101010000111000100011111111112112211222121222121121121111222111121211222221222121222221211211121121111111111111", "positions_angstrom": [[6.141, 8.973, 7.382], [8.651, 5.486, 12.171], [9.391, 1.949, 9.142], [10.166, 5.298, 6.336], [1.211, 8.07, 10.069], [6.963, 2.756, 8.494], [8.334, 3.199, 9.242], [1.041, 9.562, 16.27], [1.742, 6.793, 5.564], [6.214, 8.005, 11.458], [8.683, 5.002, 6.942], [9.069, 0.493, 11.253], [8.887, 3.916, 11.943], [4.768, 8.57, 16.5], [5.403, 3.307, 6.537], [3.148, 7.397, 7.741], [1.824, 9.548, 8.065], [3.17, 6.574, 6.336], [3.683, 3.306, 8.514], [4.172, 9.455, 9.131], [7.732, 8.002, 12.028], [9.599, 0.53, 13.956], [9.7, 7.275, 13.805], [3.896, 2.827, 10.052], [3.765, 6.16, 10.838], [0.199, 6.823, 6.086], [8.494, 9.266, 6.658], [4.538, 7.1, 5.608], [6.724, 8.22, 5.087], [2.417, 2.82, 10.717], [3.798, 5.812, 13.673], [7.877, 6.436, 6.721], [0.592, 8.653, 8.652], [4.932, 3.974, 10.642], [10.077, 9.801, 9.135], [9.045, 0.422, 9.628], [1.753, 8.769, 11.46], [4.382, 10.201, 10.517], [7.638, 0.006, 8.896], [8.386, 6.827, 13.004], [2.044, 5.568, 16.885], [3.407, 5.007, 6.588], [8.854, 4.558, 8.515], [2.28, 7.554, 12.444], [5.357, 8.448, 6.025], [8.655, 2.972, 13.218], [4.016, 9.436, 6.367], [1.93, 4.083, 12.916], [8.147, 7.855, 5.876], [7.968, 3.675, 6.256], [6.979, 1.038, 6.549], [7.304, 10.127, 7.37], [1.265, 3.141, 11.824], [5.089, 5.548, 10.062], [5.791, 9.53, 11.016], [4.506, 4.257, 7.503], [0.11, 7.644, 7.488], [5.345, 5.358, 8.417], [7.276, 6.695, 14.162], [3.329, 9.028, 7.815], [9.567, 7.525, 5.108], [6.842, 2.643, 6.884], [7.887, 3.474, 10.75], [5.545, 9.974, 16.902], [3.037, 9.793, 11.351], [10.173, 0.401, 12.461], [6.194, 6.699, 10.426], [1.53, 10.442, 14.969], [9.529, 5.338, 17.063], [3.728, 6.765, 12.378], [0.548, 9.574, 12.144], [0.768, 1.686, 12.481], [11.186, 3.717, 22.715], [5.912, 5.527, 15.118], [11.14, 0.356, 19.122], [11.184, 10.408, 21.19], [5.934, 9.289, 20.903], [8.092, 7.742, 17.855], [7.804, 3.932, 17.47], [5.934, 6.567, 20.703], [5.935, 4.038, 20.893], [7.682, 3.718, 22.713], [3.902, 9.031, 15.224], [9.434, 9.293, 20.897], [5.856, 0.914, 18.38], [7.684, 5.156, 21.184], [11.187, 6.524, 22.655], [11.182, 1.274, 22.667], [4.048, 7.82, 17.794], [2.433, 9.288, 20.898], [0.735, 5.248, 19.089], [2.441, 3.171, 18.268], [2.433, 7.815, 22.287], [4.1, 5.358, 19.002], [3.787, 0.565, 15.447], [9.435, 4.043, 20.901], [5.993, 4.03, 13.643], [0.519, 3.831, 15.323], [9.459, 3.018, 18.289], [2.362, 6.699, 18.526], [5.942, 1.317, 20.706], [9.434, 6.57, 20.701], [4.181, 8.964, 22.717], [7.709, 0.259, 18.902], [6.0, 5.178, 17.16], [0.727, 8.039, 15.843], [7.163, 2.571, 14.542], [2.434, 2.569, 22.292], [9.588, 6.624, 18.634], [5.934, 7.817, 22.29], [7.85, 1.958, 16.408], [10.002, 10.053, 16.761], [11.186, 5.154, 21.184], [4.185, 6.521, 22.659], [2.439, 6.565, 20.701], [11.182, 8.965, 22.714], [4.184, 10.402, 21.189], [9.497, 1.008, 18.224], [7.683, 6.524, 22.658], [7.684, 8.966, 22.716], [9.435, 1.322, 20.706], [2.415, 1.126, 18.514], [2.436, 4.036, 20.897], [4.097, 1.696, 17.108], [4.185, 3.715, 22.714], [4.185, 5.154, 21.184], [9.433, 7.82, 22.286], [5.936, 2.57, 22.288], [4.187, 1.273, 22.658], [0.672, 3.95, 17.389], [2.43, 1.315, 20.709], [7.762, 5.33, 19.07], [0.717, 7.775, 18.564], [7.684, 10.408, 21.191], [0.675, 1.826, 14.872], [0.723, 1.829, 16.914], [6.049, 2.912, 18.238], [9.435, 2.57, 22.292], [2.307, 10.035, 17.212], [7.528, 4.307, 15.502], [7.689, 1.275, 22.666], [4.155, 0.214, 19.151], [5.337, 1.518, 14.47], [4.3, 3.848, 17.594], [10.385, 3.778, 11.278], [4.244, 4.258, 15.662], [6.113, 6.781, 18.486], [4.493, 1.326, 10.344], [5.04, 7.7, 12.533], [3.928, 3.498, 13.728], [8.563, 8.406, 15.728], [2.665, 2.035, 14.599], [5.918, 7.492, 16.114], [1.229, 6.063, 14.661]]}, "run_times": ["melt and quench of 2 cells with the learned potential PET-MAD, 64 runs (154 atoms): 2,233 to 4,545 s each on 4 vCPUs (AMD EPYC, Intel Xeon).", "r²SCAN relaxation, 128 runs (154 atoms): 103 to 852 s each on 16 vCPUs (AMD EPYC, Intel Xeon).", "HSE06 single point, 4 runs (154 atoms): 422 to 694 s each on 16 vCPUs (AMD EPYC)."]}